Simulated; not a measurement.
{"formula": "Sc12Ni6Ga", "space_group": "Im-3", "property": "a calculation that gave no result", "of": {"calculation": "magnetocrystalline anisotropy", "settings": {"functional": "r2SCAN", "self-consistent": false}}, "method": {"name": "magnetocrystalline anisotropy, for the crystal as relaxed in r²SCAN", "program": "dft"}, "caution": "The crystal's structure or ground state is in some doubt; see the notes after the results.", "structure": {"cell": {"a": 8.952}, "sites": [["Sc", "24g", 0, 0.1883, 0.2954], ["Ni", "12e", 0.13, 0, 0.5], ["Ga", "2a", 0, 0, 0]], "relaxed_in": "r²SCAN", "starting_structure": "a calculated one from the Alexandria database"}, "ground_state": {"method": "r²SCAN", "program": "dft", "energy_above_hull_meV_per_atom": 23, "magnetic_order": "ferromagnetic", "kind_of_order_is_decided_in_this_method": false}, "notes_on_the_results": {"notes": ["No orbital moments are given, since the spins' response to spin–orbit coupling could not be solved. By its cubic symmetry the crystal has no anisotropy of second order.", "The remaining notes are on the crystal's structure and ground state.", "The magnetic order is undecided, since the lowest states are too close to rank with confidence. DFT often gives a metal weak moments that the real one lacks, so this one's may not be real."]}, "run_times": {"this_calculation": ["r²SCAN single point with force-theorem magnetic anisotropy, stopped by an error (19 atoms, 5×5×5 k-mesh, spin-polarised): 50 s on 16 vCPUs (AMD EPYC)."]}}